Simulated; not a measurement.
{"formula": "Rh5Ga2Ge", "space_group": "Pbam", "property": "relaxed structure and formation energy", "method": {"name": "r²SCAN", "program": "dft", "known_error": "On alloys and other crystals with few anions or none in our tests, it missed measured formation enthalpies by 0.05 eV per atom and volumes by 1.5% on average. Its competing phases and elements may have used any of our builds. Put on one zero, their energies agreed within 0.13 meV per atom in nine of ten, but about one magnetic run in fifty ended in another state."}, "notes": ["A learned potential took the relaxation's first steps, and DFT finished it. No distortion of lower symmetry was looked for, except any that an order of spins or orbitals brings, so the crystal may be unstable against one.", "The hull is built from a list of measured and predicted phases of these elements, in the same method. Most of those were relaxed by a learned potential and then loosely by DFT, which in a few left the potential's cell as it was.", "In our tests the cohesive energies of 22 transition metals missed by 0.4 eV per atom on average, and a compound carries its elements' errors in proportion.", "The states at the Fermi level are averaged over about 0.1 eV.", "A label such as Rh1 counts that element's sites, in the structure's order.", "The formation energy is relative to fcc Rh, α-Ga and diamond Ge.", "Our list of phases has no other structure of this formula, so none was compared."], "structure": {"cell": {"a": 5.309, "b": 10.158, "c": 4.088}, "sites": [["Rh", "2a", 0, 0, 0], ["Rh", "4g", 0.1394, 0.2727, 0], ["Rh", "4h", 0.1648, 0.6081, 0.5], ["Ga", "4h", 0.1308, 0.8584, 0.5], ["Ge", "2c", 0, 0.5, 0]], "relaxed_in": "r²SCAN", "before_relaxation": {"source": "a calculated one from the Alexandria database", "space_group": "Pbam", "cell": {"a": 5.376, "b": 10.256, "c": 4.125}, "sites": [["Rh", "2a", 0, 0, 0], ["Rh", "4g", 0.1389, 0.2723, 0], ["Rh", "4h", 0.1659, 0.6076, 0.5], ["Ga", "4h", 0.1312, 0.858, 0.5], ["Ge", "2c", 0, 0.5, 0]]}}, "values": {"formation_energy_eV_per_atom": -0.566, "energy_above_hull_meV_per_atom": 0, "cohesive_energy_eV_per_atom": 5.16, "band_gap_eV": 0.0, "states_at_fermi_level_per_eV_per_atom": 0.45, "unenhanced_sommerfeld_coefficient_mJ_per_K2_per_mol_of_atoms": 1.05, "density_g_per_cm3": 10.95, "volume_Å3_per_atom": 13.78, "magnetic_order": "none", "dimensions_of_bonding": 3, "is_polar": false, "nearest_neighbours_Å": {"Rh–Ge": 2.42, "Rh–Ga": 2.5}, "neighbours": {"Rh1": "4 Ga at 2.59 Å, 2 Ge at 2.65 Å and 8 Rh (2 at 2.87, 4 at 2.92 and 2 at 3.00 Å)", "Rh2": "1 Ge at 2.42 Å, 4 Ga (2 at 2.53 and 2 at 2.83 Å) and 8 Rh at 2.69 to 3.00 Å", "Rh3": "2 Ge at 2.48 Å, 4 Ga at 2.50 to 2.86 Å and 7 Rh at 2.81 to 2.92 Å", "Ga": "10 Rh at 2.50 to 2.86 Å", "Ge": "8 Rh (2 at 2.42, 4 at 2.48 and 2 at 2.65 Å) [cube]"}, "shortest_distances_of_other_pairs_Å": {"Ga–Ge": 3.18, "Ga–Ga": 3.19}, "lowest_mixture_of_other_formulas": [{"formula": "Rh2Ga", "space_group": "Pnma", "share_of_atoms": 0.375, "formation_energy_eV_per_atom": -0.487, "structure_is_from": "Alexandria"}, {"formula": "Rh2Ge", "space_group": "Pnma", "share_of_atoms": 0.375, "formation_energy_eV_per_atom": -0.468, "structure_is_from": "the Materials Project"}, {"formula": "RhGa", "space_group": "Pm-3m", "share_of_atoms": 0.25, "formation_energy_eV_per_atom": -0.727, "structure_is_from": "the Materials Project"}], "energy_above_that_mixture_meV_per_atom": -26}, "notes_on_the_results": {"notes": ["The relaxed crystal is itself among the listed phases, one from Alexandria.", "No lower state came from starting with parallel spins."]}, "run_times": {"relaxation_and_ground_state": ["The learned potential PET-MAD, first guess at the structure, which DFT may not use (16 atoms): 10 s on 4 vCPUs (Intel Xeon).", "r²SCAN single point, 2 runs (16 atoms): 23 s (168 k-points, light settings) and 25 s (48 k-points, spin-polarised) on 4 vCPUs (Intel Xeon).", "r²SCAN single point, 3 runs (16 atoms): from 9 s (400 k-points) to 18 s (168 k-points, spin-polarised, light settings) on 16 vCPUs, summing to 40 s.", "r²SCAN relaxation (16 atoms, 180 k-points, 5 steps): 10 s on 16 vCPUs (AMD EPYC).", "r²SCAN single point with band energies (16 atoms, 210 k-points, bands at 197 k-points): 17 s on 16 vCPUs (AMD EPYC).", "Together these used 22 vCPU-minutes."]}}